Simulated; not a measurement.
{"formula": "Li2CuO2", "space_group": "C2/m", "property": "surface energy and band edges", "of": {"face": "(2 0 -1)", "termination": "Li, with O at 0.75 Å beneath it as cut"}, "method": {"name": "r²SCAN on a slab, with HSE06 for the band edges that are marked so", "program": "dft", "known_error": "Magnets with a gap are untested, and on ten faces of other crystals ionisation energies were on average 0.8 eV too low in r²SCAN and 0.4 eV off in HSE06, and up to 1.7 and 1.1 too low."}, "notes": ["The slab was started in the crystal's magnetic order, and no other was tried at the face.", "The moments are sizes, for each element's outermost atoms, however deep those lie. Each is within a sphere whose radius is about 0.4 of its atom's shortest bond, so a change in that bond at the face changes the value by that alone.", "The cut breaks 12.9 Li–O (1.96 Å) bonds per nm², for the two new faces together.", "The slab's atoms weren't shaken in DFT, so any distortion that orders the orbitals at the face may have been missed. In our tests with a U on six faces whose ions have a choice of orbitals, shaking lowered two surface energies, by 12 and 23%.", "The slab is bare and stoichiometric. A learned potential (PET-OMat) chose its cut and starting positions, from which r²SCAN relaxed it, with its middle held. A reconstruction may have been missed.", "The remaining notes are on the crystal's structure and ground state.", "A real form can lie above another if it is made at high pressure or temperature. DFT can also misrank two forms, as r²SCAN puts rutile above anatase, and hcp Co above bcc.", "r²SCAN binds monovalent Cu in oxides too weakly against divalent Cu and the metal, by about 0.1 eV for each Cu atom in our test against measurement. So it makes Cu₂O unstable against CuO and Cu, though the real one is stable.", "r²SCAN can choose the wrong magnetic order, or give one to a crystal that really has none."], "caution": "The crystal's structure or ground state is in some doubt; see the notes after the results.", "values": {"surface_energy_J_per_m2": 0.59, "ionisation_energy_eV": 3.31, "electron_affinity_eV": 1.89, "ionisation_energy_hse06_eV": 4.2, "electron_affinity_hse06_eV": 0.58, "gap_at_face_eV": 1.42, "tensile_surface_stress_averaged_over_directions_N_per_m": 0.6, "outer_atoms_move_out_from_slab_middle_A": {"Li": -0.16}, "moment_within_spheres_of_topmost_atoms_μB": {"Cu": 0.64}, "their_moment_within_spheres_in_the_crystal_μB": {"Cu": 0.63}}, "structure": {"cell": {"a": 6.322, "b": 2.822, "c": 5.256, "beta": 103.1}, "sites": [["Li", "4i", 0.3272, 0, 0.3573], ["Cu", "2a", 0, 0, 0], ["O", "4i", 0.3936, 0, 0.7441]], "relaxed_in": "r²SCAN", "starting_structure": "a calculated one from the Materials Project", "slab": {"atoms": 120, "thickness_A": 17.7, "surface_cell": {"a": 5.66, "b": 11.29, "gamma": 104.4}}}, "ground_state": {"method": "r²SCAN", "program": "dft", "energy_above_hull_meV_per_atom": 31, "magnetic_order": "antiferromagnetic"}, "notes_on_the_results": {"notes": ["The remaining notes are on the crystal's structure and ground state.", "The crystal lies 31 meV per atom above another structure of this formula, a measured one (COD 1006072) in space group Immm.", "A non-collinear magnetic order, of which none was calculated, is likely to be lower.", "Without a U, the gap in r²SCAN of a compound with moments on an open d shell can be several times too narrow."]}, "run_times": {"this_property": ["The learned potential PET-OMat, first guess at the structure, which DFT may not use (20 atoms): 11 s on 4 vCPUs (Intel Xeon).", "The learned potential PET-OMat, screening and relaxations of candidate slabs, 4 runs: from 60 s (at most 96 atoms, 1 face) to 6.1 min (at most 200 atoms, 8 faces) on 16 vCPUs, summing to 13 min.", "r²SCAN relaxation in a fixed cell, 6 runs (spin-polarised, cell with vacuum): from 27 s (60 atoms, 10 k-points, 3 steps) to 3.0 min (120 atoms, 8 k-points, 4 steps) on 16 vCPUs, summing to 6.4 min.", "r²SCAN single point, 12 runs (spin-polarised): from 8 s (20 atoms, 72 k-points) to 88 s (120 atoms, 8 k-points, cell with vacuum) on 16 vCPUs (AMD EPYC), summing to 6.4 min.", "r²SCAN single point with band energies, 4 runs (spin-polarised): from 11 s (20 atoms, 40 k-points, bands at 1 k-point) to 2.6 min (120 atoms, 8 k-points, bands at 22 k-points, cell with vacuum) on 16 vCPUs (AMD EPYC), summing to 6.4 min.", "HSE06 single point with band energies (20 atoms, 40 k-points, bands at 4 k-points, spin-polarised): 38 s on 16 vCPUs (AMD EPYC).", "HSE06 single point, 3 runs (spin-polarised, cell with vacuum): from 4.5 min to 4.6 min (both of those: 80 atoms, 6 k-points) on 16 vCPUs (AMD EPYC), summing to 14 min.", "Together these used 12 vCPU-hours.", "These runs were for 3 cuts of its faces together."]}}